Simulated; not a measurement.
{"material": "amorphous Hf₅₇La₄₃ oxide", "nominal_atomic_percent": {"Hf": 20.47, "La": 15.44, "O": 64.09}, "how_its_cells_were_made": "The learned potential PET-MAD-S 1.6 cooled 6 melts of about 103 atoms (starting temperature 4400 to 4500 K) at 97 to 99 K/ps, with its pressure corrected to DFT's, to 45% of their starting temperature, and then to 300 K in a few ps. VASP, in r²SCAN+rVV10 without spin, then relaxed each glass's atoms and volume at 0 K. Springs kept the hot anions from pairing. So fast a quench leaves more disorder than a real glass has, and the composition may really crystallise or unmix.", "cell": "Number 1 of 6. One cell's values scatter about the glass's.", "atoms_in_the_cell": {"Hf": 21, "La": 16, "O": 66}, "structure": {"method": "A learned potential's quench, last relaxed in r²SCAN+rVV10 by our DFT code.", "cubic_cell_side_angstrom": 11.313, "positions_angstrom": {"Hf": [[9.0, 10.46, 1.99], [2.85, 0.43, 5.94], [0.95, 8.58, 5.49], [5.88, 9.01, 0.53], [6.53, 5.12, 7.72], [9.09, 2.93, 9.55], [10.89, 0.57, 4.12], [1.36, 3.05, 2.96], [0.66, 8.8, 9.15], [4.57, 2.87, 1.85], [8.43, 3.09, 5.98], [6.49, 1.43, 10.94], [6.78, 4.87, 3.43], [1.36, 2.32, 11.17], [3.74, 2.68, 9.01], [11.15, 8.4, 2.07], [10.02, 6.09, 7.86], [10.6, 0.37, 7.31], [2.87, 8.11, 0.14], [6.28, 7.83, 8.84], [7.01, 8.25, 3.33]], "La": [[9.11, 2.7, 1.77], [8.46, 6.39, 0.09], [3.82, 10.67, 9.6], [0.6, 5.49, 10.76], [2.74, 10.8, 2.54], [3.38, 6.47, 3.08], [6.53, 0.34, 7.54], [4.67, 8.71, 5.78], [4.47, 3.5, 5.36], [4.61, 5.36, 10.95], [2.72, 6.25, 7.54], [6.43, 0.55, 3.74], [8.65, 8.87, 6.16], [9.96, 5.81, 4.04], [0.61, 3.39, 6.49], [8.81, 10.33, 10.0]], "O": [[4.6, 7.44, 0.92], [5.7, 1.22, 1.52], [10.39, 7.58, 9.33], [4.94, 8.42, 3.52], [10.66, 6.68, 1.19], [7.78, 3.56, 8.0], [10.57, 7.42, 6.33], [7.02, 1.63, 5.78], [6.87, 9.69, 4.88], [0.36, 4.24, 4.16], [6.7, 4.41, 5.83], [10.69, 2.45, 10.82], [2.51, 6.16, 0.75], [4.7, 4.36, 8.33], [4.63, 8.35, 9.88], [5.92, 2.95, 3.44], [5.06, 5.62, 4.23], [3.59, 2.04, 7.08], [7.41, 8.42, 10.43], [2.57, 1.73, 1.49], [2.64, 7.38, 5.4], [9.97, 9.38, 0.58], [8.37, 5.04, 2.02], [0.56, 5.3, 8.07], [7.96, 6.74, 7.68], [9.12, 8.7, 3.17], [6.98, 9.99, 2.04], [8.49, 3.69, 4.08], [1.18, 0.85, 6.96], [1.48, 1.47, 4.4], [2.47, 1.26, 9.84], [10.83, 10.29, 5.62], [5.24, 1.38, 9.23], [8.76, 10.77, 7.44], [2.57, 4.51, 6.17], [1.94, 7.2, 9.78], [10.95, 10.52, 8.94], [2.28, 10.04, 4.87], [0.33, 7.57, 3.84], [9.78, 4.68, 6.34], [2.26, 3.8, 10.04], [11.11, 1.8, 2.47], [7.93, 1.16, 9.39], [3.25, 3.74, 3.2], [7.66, 6.63, 4.32], [6.97, 7.46, 1.52], [6.17, 10.7, 10.57], [8.4, 0.51, 0.63], [7.76, 3.08, 11.15], [4.13, 0.75, 4.34], [10.25, 2.2, 8.06], [6.57, 9.28, 7.57], [5.42, 4.73, 1.7], [0.95, 3.86, 1.17], [5.17, 6.84, 7.37], [8.92, 0.6, 3.39], [9.59, 4.95, 9.65], [4.72, 2.97, 11.08], [6.52, 5.92, 9.72], [10.05, 1.72, 5.61], [1.87, 9.68, 10.47], [4.11, 10.64, 7.09], [1.83, 8.63, 1.8], [4.02, 9.94, 0.76], [11.19, 10.42, 2.74], [1.58, 8.67, 7.45]]}}, "density": {"method": "The volume that VASP's r²SCAN+rVV10 gave after the learned potential's quench.", "known_error": "It was 4% from the measured density (root mean square) in 45 oxide glasses and dense films.", "g_per_cm3": 8.06}, "thermal_conductivity": {"method": "Calculated by the harmonic theory of Allen and Feldman, in r²SCAN+rVV10 without spin, by our plane-wave PAW DFT code. That relaxed the cell's atoms again at its volume, to 0.003 eV/Å, and found its force constants by perturbation theory, at 500 eV and Γ. They were interpolated to 4×4×4 wavevectors, with the long-ranged forces of the Born charges. A mode's diffusivity sums its couplings to the others by the heat flux, and we gave that sum's delta function a Gaussian's standard deviation of 0.93 meV, which is four spacings of the lower half of the modes. The modes have Bose–Einstein statistics, and the structure is frozen at every temperature. Anharmonicity, the long free paths of sound waves, any electrons' heat and a film's interfaces are left out.", "known_error": "It usually reads low, and it failed its check on films. For about 55 bulk oxide glasses at room temperature, it gave a median 0.8 of the measured value, and 0.65 to 1.1 for eight in ten. About a quarter of those were measured as diffusivities, which we multiplied by our own heat capacities. For 19 oxide and nitride films the median was 0.8 too, but that range was 0.5 to 1.6, and it predicted the changes between one laboratory's films no better than assuming none. In–Zn and In–Ga–Zn oxides read 0.45 to 0.75, and no oxide of Hf or Zr could be checked. Other temperatures are nearly unchecked, and the cold values can be much lower still, as Si₃N₄'s was at 100 K.", "at_300_k_w_per_m_k": 0.773, "along_x_y_and_z_at_300_k_w_per_m_k": [0.799, 0.759, 0.762], "by_temperature_w_per_m_k": {"100 K": 0.419, "150 K": 0.559, "200 K": 0.658, "250 K": 0.726, "300 K": 0.773, "400 K": 0.83, "500 K": 0.86, "600 K": 0.878}}, "dielectric_response": {"method": "Perturbation theory in r²SCAN+rVV10 by our DFT code, on a shifted 2×2×2 mesh, with the ions' part from the harmonic modes at Γ. One soft mode can dominate that part in a cell.", "known_error": "These weren't themselves checked against measurements. In 356 oxide cells both constants were a median 2% above those of a method in VASP, whose static constant erred by about 25% against measured oxides. That one was 1.6 to 1.8 times too high for five of nine films with much La or Zr, and only 0.4 to 0.6 of the four highest measured constants, those of Nb₂O₅, SrTa₂O₆, LaLuO₃ and a bismuth borate.", "electronic_dielectric_constant": 4.34, "static_dielectric_constant": 25.8, "mean_born_charges_e": {"Hf": 4.92, "La": 4.22, "O": -2.59}}, "run_times": ["r²SCAN+rVV10 relaxation, perturbation theory with a field and Allen–Feldman sums in our DFT code (103 atoms): 963 s on 16 vCPUs (AMD EPYC)."]}